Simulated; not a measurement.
{"material": "amorphous Hf₀.₇Y₀.₃O₁.₁₃N₀.₄₈ on monolayer WSe₂", "family": "amorphous insulators on monolayer channels", "design": {"channel": "WSe2", "host": "Hf", "guest": "Y", "share": 0.3, "nitrogen": 0.3}, "what": "one periodic stack of partly crystallised Hf₀.₇Y₀.₃O₁.₁₃N₀.₄₈ and monolayer WSe₂, with two interfaces", "formula": "Hf33W12Y14H8N24O55Se24", "method": "A stack is periodic, with one perfect trigonal prismatic sheet of 12 formula units between the two faces of a film of the insulator. The film was melted and quenched alone by the learned potential PET-MAD, with every mass set to 25 u, and four hydrogens on each face, which extra anions balance (two H₂O in an oxide). Restraints kept it within 21 Å, the anions apart, and each hydrogen on an anion near its face. That potential, with D3's dispersion, laid the sheet on the film and set the stack's height. Then r²SCAN+rVV10 relaxed its atoms for up to about eight steps at Γ, and r²SCAN at one other k-point lined up the sheet and the film's middle by the potentials at their atoms. The insulator's edges are medians over 6 cells of the glass alone, which PET-MAD quenched and r²SCAN relaxed. They are from PBE0 with 1/ε∞ of exact exchange, in one snapshot of PET-MAD's zero-point and 300 K vibrations. The sheet is cut from the 2H crystal, as r²SCAN+rVV10 relaxes that. Its edges are the free sheet's in HSE06, each moved as spin–orbit coupling moves r²SCAN's. The code is our DFT code, but for the crystal, the spin–orbit shifts and the glass's ε∞, which are VASP's.", "check_against_measurements": {"summary": "This method failed its check, against 20 barriers for holes by photoemission on MoS₂ and WS₂ of one or more layers. A change of insulator was 1.31 eV off (root mean square), where 0.5 was allowed and predicting no change gives 1.28. The values were 1.0 eV off, and the worst, one each of TiO₂ and ZnO, 2.5 eV. Three changes of channel on silica were 0.95 eV off, against 0.57. Six conduction edges by internal photoemission were from 0.4 eV too low to 1.4 eV too high. These figures are from before hydrogen was tethered to the anions in the melt. The channel's gap, which the barrier for electrons subtracts, is unchecked, as are the density, the permittivity and the bonds.", "properties": {}}, "caveats": ["The barriers rest on the dipoles of the film's faces, which the potential and the assumed amount of hydrogen set, and the standard errors leave that out. The potential feels no long-range field, and nothing keeps a film unpolarised. So a stack's barriers are for the film's middle, between faces whose own can differ by 2 eV. An insulator that is grown on a sheet may meet it quite differently, and its screening of the sheet's gap isn't included.", "A stack has a gap if r²SCAN gives it over 0.3 eV at its one k-point. The others are averaged in, and the mean is unsound if they are the majority.", "By our own rule, a cell is partly crystallised if its cations' strongest Bragg peak is over half a perfect crystal's. Glassy ones have 0.15 to 0.4 of it, and some lie between.", "The hybrid's gaps of these glasses can miss those of real films by about 2 eV either way. Silica's is 9.9 eV against a measured 8.9 (Afanas'ev and Stesmans, 2000).", "The quick quench leaves defects in some films, such as molecules of water, or silicon with under four anions."], "this_stack": {"electron_barrier_ev": 1.228, "hole_barrier_ev": 1.236, "r2scan_gap_at_one_k_point_ev": 1.535}, "mean_of_all_stacks": {"electron_barrier_ev": 1.476, "hole_barrier_ev": 0.987, "percent_with_a_gap": 100.0}, "partly_crystallised": true, "strongest_bragg_peak_of_the_cations": 0.52, "closest_pair_across_without_hydrogen": {"atoms": "Se–O", "angstrom": 3.01}, "hydrogens_on_no_anion": 0, "oxygens_with_two_or_more_hydrogens": 0, "quench_ps": 14.7, "structure_from_learned_potential": {"lattice_angstrom": [[11.424, 0.0, 0.0], [-5.712, 9.894, 0.0], [0.0, 0.0, 25.893]], "sites_fractional": [["W", 0.1804, 0.6703, 0.0622], ["Se", 0.8445, 0.3332, 0.9986], ["Se", 0.8458, 0.3338, 0.1273], ["W", 0.3461, 0.0006, 0.062], ["Se", 0.0118, 0.6668, 0.9985], ["Se", 0.0118, 0.6691, 0.1263], ["W", 0.179, 0.1673, 0.0618], ["Se", 0.8454, 0.8336, 0.9969], ["Se", 0.8458, 0.835, 0.1233], ["W", 0.3466, 0.5012, 0.0619], ["Se", 0.0133, 0.1691, 0.9973], ["Se", 0.0112, 0.1662, 0.1255], ["W", 0.5121, 0.8341, 0.0616], ["Se", 0.1785, 0.5012, 0.9983], ["Se", 0.1797, 0.5029, 0.1249], ["W", 0.5123, 0.3341, 0.0628], ["Se", 0.1808, 0.0021, 0.997], ["Se", 0.1799, 0.0012, 0.1259], ["W", 0.6774, 0.6658, 0.0614], ["Se", 0.3466, 0.3343, 0.998], ["Se", 0.3445, 0.3341, 0.1267], ["W", 0.8457, 0.0022, 0.0608], ["Se", 0.5116, 0.667, 0.9973], ["Se", 0.5122, 0.6677, 0.1259], ["W", 0.6785, 0.167, 0.0628], ["Se", 0.3457, 0.8346, 0.9974], ["Se", 0.347, 0.8352, 0.1265], ["W", 0.8442, 0.4999, 0.0628], ["Se", 0.5129, 0.1681, 0.9984], ["Se", 0.5119, 0.1669, 0.127], ["W", 0.0145, 0.836, 0.061], ["Se", 0.6787, 0.4992, 0.9981], ["Se", 0.6784, 0.5017, 0.1269], ["W", 0.0114, 0.3337, 0.0622], ["Se", 0.678, 0.0016, 0.9974], ["Se", 0.6795, 0.9994, 0.1258], ["O", 0.4301, 0.1954, 0.397], ["O", 0.6473, 0.9413, 0.6192], ["O", 0.249, 0.6159, 0.7386], ["Hf", 0.0866, 0.2959, 0.595], ["O", 0.0123, 0.8492, 0.5943], ["Hf", 0.8031, 0.0394, 0.7548], ["O", 0.0084, 0.077, 0.7653], ["O", 0.3653, 0.702, 0.6268], ["N", 0.7198, 0.759, 0.2427], ["Hf", 0.5695, 0.1383, 0.7674], ["N", 0.4978, 0.0044, 0.3686], ["O", 0.9479, 0.4443, 0.7665], ["N", 0.9543, 0.0016, 0.4142], ["O", 0.5644, 0.1079, 0.6129], ["O", 0.0213, 0.4181, 0.543], ["O", 0.5003, 0.6895, 0.7179], ["Hf", 0.5216, 0.6279, 0.4524], ["O", 0.2544, 0.3331, 0.3441], ["Hf", 0.0981, 0.5685, 0.433], ["Hf", 0.7373, 0.4607, 0.4749], ["Hf", 0.5249, 0.907, 0.3056], ["Hf", 0.9813, 0.8205, 0.4013], ["Hf", 0.2899, 0.1336, 0.6002], ["N", 0.9867, 0.1809, 0.3153], ["Hf", 0.6467, 0.8609, 0.5463], ["N", 0.0827, 0.8558, 0.8088], ["O", 0.4483, 0.5049, 0.6426], ["Hf", 0.5486, 0.1058, 0.5327], ["O", 0.4659, 0.8821, 0.5454], ["O", 0.9802, 0.6144, 0.6672], ["Y", 0.2829, 0.6318, 0.5486], ["Hf", 0.3409, 0.0363, 0.3395], ["N", 0.6132, 0.8411, 0.4581], ["N", 0.0133, 0.8371, 0.4821], ["O", 0.3918, 0.2119, 0.6666], ["Hf", 0.6396, 0.7056, 0.3152], ["N", 0.7158, 0.7391, 0.5927], ["O", 0.0396, 0.2144, 0.5129], ["Y", 0.6584, 0.6714, 0.6758], ["O", 0.2674, 0.4207, 0.5545], ["N", 0.3141, 0.8619, 0.6954], ["Y", 0.6568, 0.2217, 0.391], ["O", 0.2087, 0.0804, 0.5254], ["O", 0.8151, 0.8935, 0.7025], ["Hf", 0.0518, 0.3912, 0.7193], ["O", 0.78, 0.8745, 0.8054], ["N", 0.3736, 0.0089, 0.4851], ["O", 0.7903, 0.6646, 0.7527], ["N", 0.6792, 0.896, 0.3388], ["Y", 0.4711, 0.376, 0.3505], ["O", 0.6847, 0.4433, 0.3994], ["Hf", 0.3252, 0.5487, 0.6778], ["N", 0.5056, 0.5802, 0.3768], ["Hf", 0.4375, 0.9038, 0.6275], ["O", 0.8606, 0.9373, 0.5314], ["O", 0.0637, 0.9906, 0.2432], ["O", 0.6422, 0.5116, 0.302], ["Y", 0.1614, 0.1888, 0.2675], ["Hf", 0.1281, 0.8092, 0.6495], ["O", 0.1283, 0.6951, 0.5791], ["O", 0.6681, 0.3277, 0.796], ["O", 0.3567, 0.1847, 0.2962], ["O", 0.3107, 0.8739, 0.2926], ["O", 0.9602, 0.6616, 0.281], ["O", 0.8134, 0.7307, 0.3582], ["O", 0.7255, 0.1098, 0.521], ["Hf", 0.8115, 0.5401, 0.3363], ["O", 0.6904, 0.6125, 0.4908], ["Y", 0.3061, 0.5513, 0.3481], ["Y", 0.7935, 0.4767, 0.7236], ["O", 0.8458, 0.5521, 0.5474], ["O", 0.374, 0.127, 0.7649], ["Hf", 0.7559, 0.9666, 0.4064], ["O", 0.9105, 0.4948, 0.8885], ["Hf", 0.0309, 0.0332, 0.4877], ["Hf", 0.2501, 0.9329, 0.7615], ["Y", 0.9207, 0.9732, 0.6281], ["Hf", 0.2332, 0.3797, 0.4776], ["N", 0.1033, 0.9281, 0.7054], ["Hf", 0.5819, 0.2992, 0.6374], ["Y", 0.9456, 0.3243, 0.2811], ["O", 0.8969, 0.4361, 0.4603], ["O", 0.6515, 0.2386, 0.7015], ["Hf", 0.8973, 0.2658, 0.4872], ["Y", 0.9233, 0.7962, 0.2294], ["O", 0.116, 0.5316, 0.3049], ["Hf", 0.8523, 0.7371, 0.544], ["O", 0.8937, 0.1478, 0.604], ["Hf", 0.0722, 0.2126, 0.383], ["O", 0.4958, 0.6658, 0.5364], ["Y", 0.5182, 0.501, 0.5667], ["N", 0.1372, 0.1639, 0.6295], ["O", 0.7938, 0.3291, 0.6181], ["N", 0.076, 0.3677, 0.4262], ["O", 0.7966, 0.3571, 0.3273], ["Hf", 0.1341, 0.7098, 0.3209], ["Hf", 0.1909, 0.8733, 0.5259], ["O", 0.4323, 0.4118, 0.4777], ["N", 0.613, 0.263, 0.4789], ["Hf", 0.39, 0.2024, 0.4748], ["Y", 0.2135, 0.1808, 0.7155], ["Hf", 0.4156, 0.7968, 0.7434], ["Y", 0.839, 0.3441, 0.8347], ["N", 0.4719, 0.2637, 0.5628], ["N", 0.6562, 0.0623, 0.2545], ["N", 0.6769, 0.4893, 0.6578], ["O", 0.1132, 0.3349, 0.2294], ["O", 0.2178, 0.3712, 0.7249], ["O", 0.2005, 0.7222, 0.4843], ["O", 0.4522, 0.7033, 0.294], ["N", 0.1097, 0.4503, 0.644], ["Y", 0.4102, 0.8506, 0.4409], ["Hf", 0.96, 0.5071, 0.5996], ["O", 0.6107, 0.9906, 0.7195], ["Hf", 0.9537, 0.8808, 0.761], ["N", 0.9943, 0.6418, 0.3867], ["N", 0.2892, 0.952, 0.5988], ["O", 0.7301, 0.1265, 0.8061], ["O", 0.255, 0.7037, 0.3817], ["O", 0.2088, 0.2016, 0.4432], ["O", 0.8007, 0.1591, 0.42], ["N", 0.8936, 0.2015, 0.7077], ["O", 0.1517, 0.9126, 0.3611], ["N", 0.3173, 0.5804, 0.4566], ["Hf", 0.748, 0.1433, 0.6491], ["O", 0.4167, 0.9281, 0.7955], ["H", 0.7174, 0.03, 0.239], ["H", 0.1619, 0.4064, 0.2047], ["H", 0.6182, 0.0912, 0.2247], ["H", 0.6682, 0.7692, 0.2128], ["H", 0.7883, 0.8914, 0.842], ["H", 0.7358, 0.6534, 0.7829], ["H", 0.9446, 0.5608, 0.9155], ["H", 0.0746, 0.8242, 0.8459]]}, "structure_after_r2scan": {"lattice_angstrom": [[11.424, 0.0, 0.0], [-5.712, 9.894, 0.0], [0.0, 0.0, 25.893]], "sites_fractional": [["W", 0.2323, 0.6647, 0.0675], ["Se", 0.8973, 0.3285, 0.0048], ["Se", 0.8985, 0.3297, 0.1339], ["W", 0.3982, 0.9964, 0.0683], ["Se", 0.0637, 0.6628, 0.004], ["Se", 0.0661, 0.6635, 0.1329], ["W", 0.2312, 0.1619, 0.0684], ["Se", 0.898, 0.8293, 0.0044], ["Se", 0.8987, 0.8281, 0.133], ["W", 0.3991, 0.4971, 0.0674], ["Se", 0.0644, 0.1627, 0.0041], ["Se", 0.0655, 0.1636, 0.1328], ["W", 0.5645, 0.8284, 0.0683], ["Se", 0.2307, 0.4961, 0.0033], ["Se", 0.2344, 0.5, 0.1309], ["W", 0.5649, 0.3302, 0.0688], ["Se", 0.2317, 0.9963, 0.0036], ["Se", 0.2323, 0.9963, 0.1334], ["W", 0.7304, 0.6621, 0.0689], ["Se", 0.3983, 0.3287, 0.0038], ["Se", 0.3971, 0.3303, 0.1329], ["W", 0.8989, 0.9961, 0.069], ["Se", 0.566, 0.6634, 0.0033], ["Se", 0.5634, 0.6614, 0.1331], ["W", 0.7314, 0.1627, 0.0692], ["Se", 0.3995, 0.8309, 0.0034], ["Se", 0.3981, 0.8296, 0.1329], ["W", 0.8975, 0.496, 0.0689], ["Se", 0.5662, 0.1639, 0.0043], ["Se", 0.5636, 0.163, 0.133], ["W", 0.0662, 0.8304, 0.0684], ["Se", 0.7312, 0.4962, 0.0043], ["Se", 0.7311, 0.4964, 0.1339], ["W", 0.0649, 0.3298, 0.0686], ["Se", 0.7322, 0.9967, 0.0045], ["Se", 0.7315, 0.9949, 0.133], ["O", 0.4153, 0.1933, 0.3952], ["O", 0.6479, 0.949, 0.6164], ["O", 0.2296, 0.6112, 0.7374], ["Hf", 0.0787, 0.2986, 0.5917], ["O", 0.999, 0.8513, 0.5921], ["Hf", 0.7827, 0.0336, 0.7483], ["O", 0.9851, 0.0752, 0.7634], ["O", 0.3548, 0.7052, 0.6265], ["N", 0.7043, 0.7632, 0.2386], ["Hf", 0.5503, 0.1364, 0.7621], ["N", 0.482, 0.0034, 0.3679], ["O", 0.9301, 0.4383, 0.7644], ["N", 0.9358, 0.999, 0.4124], ["O", 0.5512, 0.1087, 0.6116], ["O", 0.0143, 0.425, 0.5388], ["O", 0.4833, 0.6867, 0.7175], ["Hf", 0.511, 0.6305, 0.4509], ["O", 0.2431, 0.3327, 0.3442], ["Hf", 0.0811, 0.5684, 0.4323], ["Hf", 0.7235, 0.4612, 0.4724], ["Hf", 0.5075, 0.9078, 0.3043], ["Hf", 0.9664, 0.8189, 0.3983], ["Hf", 0.2742, 0.1316, 0.5984], ["N", 0.9763, 0.177, 0.3119], ["Hf", 0.6327, 0.8619, 0.5442], ["N", 0.0638, 0.863, 0.8094], ["O", 0.4323, 0.5058, 0.6399], ["Hf", 0.5327, 0.1067, 0.5314], ["O", 0.4536, 0.8827, 0.5463], ["O", 0.9654, 0.6114, 0.6656], ["Y", 0.2738, 0.6364, 0.547], ["Hf", 0.3258, 0.0379, 0.3374], ["N", 0.5993, 0.843, 0.4561], ["N", 0.0003, 0.8379, 0.4798], ["O", 0.3765, 0.2138, 0.6644], ["Hf", 0.6131, 0.7022, 0.3111], ["N", 0.7006, 0.7392, 0.5897], ["O", 0.029, 0.2176, 0.5093], ["Y", 0.6413, 0.6706, 0.673], ["O", 0.2577, 0.423, 0.5513], ["N", 0.2924, 0.8562, 0.6953], ["Y", 0.6439, 0.2226, 0.389], ["O", 0.1941, 0.0795, 0.5238], ["O", 0.7976, 0.8912, 0.6988], ["Hf", 0.035, 0.3884, 0.7159], ["O", 0.7538, 0.8686, 0.8004], ["N", 0.3591, 0.0073, 0.4839], ["O", 0.7722, 0.664, 0.7504], ["N", 0.6628, 0.8943, 0.3355], ["Y", 0.4608, 0.3778, 0.3503], ["O", 0.673, 0.4465, 0.3961], ["Hf", 0.3106, 0.5488, 0.6766], ["N", 0.4946, 0.5823, 0.3753], ["Hf", 0.4287, 0.9076, 0.6302], ["O", 0.8468, 0.9396, 0.5299], ["O", 0.0732, 0.0099, 0.2371], ["O", 0.6272, 0.516, 0.2993], ["Y", 0.1611, 0.2042, 0.2655], ["Hf", 0.1142, 0.8091, 0.6493], ["O", 0.1161, 0.6974, 0.5777], ["O", 0.6483, 0.3215, 0.7936], ["O", 0.3501, 0.19, 0.295], ["O", 0.2975, 0.8755, 0.2913], ["O", 0.9507, 0.6577, 0.2775], ["O", 0.8181, 0.7484, 0.3433], ["O", 0.7105, 0.112, 0.5188], ["Hf", 0.7974, 0.539, 0.3318], ["O", 0.6783, 0.6153, 0.4873], ["Y", 0.2889, 0.5486, 0.3516], ["Y", 0.7785, 0.4776, 0.7215], ["O", 0.8343, 0.5548, 0.5442], ["O", 0.3563, 0.1249, 0.7618], ["Hf", 0.7396, 0.9677, 0.4034], ["O", 0.8886, 0.448, 0.8959], ["Hf", 0.0159, 0.0319, 0.4857], ["Hf", 0.2319, 0.9308, 0.762], ["Y", 0.8983, 0.9743, 0.6235], ["Hf", 0.2216, 0.3805, 0.4746], ["N", 0.0869, 0.9263, 0.7053], ["Hf", 0.5667, 0.3003, 0.6351], ["Y", 0.9344, 0.3244, 0.2803], ["O", 0.8806, 0.4336, 0.4577], ["O", 0.6415, 0.2436, 0.6984], ["Hf", 0.8839, 0.2662, 0.486], ["Y", 0.9127, 0.8253, 0.2557], ["O", 0.1056, 0.5303, 0.3046], ["Hf", 0.8399, 0.7376, 0.5415], ["O", 0.8857, 0.1576, 0.597], ["Hf", 0.0559, 0.2096, 0.3808], ["O", 0.4826, 0.6663, 0.5337], ["Y", 0.5035, 0.5009, 0.5644], ["N", 0.1213, 0.1636, 0.628], ["O", 0.7783, 0.3335, 0.6119], ["N", 0.0645, 0.3711, 0.4215], ["O", 0.784, 0.3584, 0.3244], ["Hf", 0.1218, 0.7072, 0.3188], ["Hf", 0.1762, 0.8722, 0.5253], ["O", 0.418, 0.4108, 0.4748], ["N", 0.5968, 0.264, 0.4761], ["Hf", 0.3734, 0.1999, 0.4727], ["Y", 0.1962, 0.1776, 0.7134], ["Hf", 0.3952, 0.7917, 0.7433], ["Y", 0.8171, 0.3301, 0.831], ["N", 0.4577, 0.2613, 0.5604], ["N", 0.6408, 0.0727, 0.2563], ["N", 0.6629, 0.4902, 0.6557], ["O", 0.112, 0.3528, 0.2305], ["O", 0.1996, 0.3682, 0.7225], ["O", 0.1875, 0.7229, 0.4833], ["O", 0.432, 0.7017, 0.2936], ["N", 0.095, 0.4516, 0.6408], ["Y", 0.3946, 0.8497, 0.4394], ["Hf", 0.9509, 0.5105, 0.5968], ["O", 0.5776, 0.9835, 0.712], ["Hf", 0.9353, 0.8799, 0.7589], ["N", 0.9773, 0.6413, 0.3842], ["N", 0.277, 0.9524, 0.5993], ["O", 0.7059, 0.1174, 0.7998], ["O", 0.2369, 0.7048, 0.3809], ["O", 0.1921, 0.1982, 0.4408], ["O", 0.7882, 0.1601, 0.4179], ["N", 0.8753, 0.1979, 0.7025], ["O", 0.133, 0.9154, 0.357], ["N", 0.3052, 0.582, 0.4536], ["Hf", 0.7404, 0.152, 0.6419], ["O", 0.395, 0.9229, 0.7947], ["H", 0.705, 0.0499, 0.2377], ["H", 0.1733, 0.4451, 0.2208], ["H", 0.6056, 0.1125, 0.2296], ["H", 0.6765, 0.8214, 0.2181], ["H", 0.7586, 0.8847, 0.837], ["H", 0.7139, 0.6581, 0.7787], ["H", 0.9331, 0.5223, 0.9193], ["H", 0.0658, 0.8517, 0.8482]]}, "definitions": "The barrier for holes is the channel's valence edge less the insulator's, and that for electrons is the insulator's conduction edge less the channel's. By our own rule, the glass's valence edge passes over one filled level for every 20 anions, which in oxides usually puts it 0.2 to 0.7 eV under the highest, and with nitrogen can put it further. Its conduction edge passes over up to as many empty levels that are spread over fewer than ten atoms.", "run_times": ["r²SCAN and HSE06 on the channel in our DFT code, 2 runs (3 to 12 atoms): 24 to 45 s each on 16 vCPUs (AMD EPYC, Intel Xeon).", "melt, quench and vibrations of the glass with PET-MAD, 6 runs (104 atoms): 1,529 to 2,790 s each on 4 vCPUs (AMD EPYC).", "r²SCAN relaxation of the glass in our DFT code, 6 runs (104 atoms): 143 to 904 s each on 16 vCPUs (AMD EPYC, Intel Xeon).", "levels of the glass in our DFT code, once with HSE06 and twice with dielectric-dependent PBE0, 6 runs (104 atoms): 432 to 828 s each on 16 vCPUs (AMD EPYC, Intel Xeon).", "melt and quench of the film with PET-MAD, 16 runs (134 atoms): 1,832 to 3,941 s each on 4 vCPUs (AMD EPYC).", "relaxation of the sheet on the film with PET-MAD and D3, 16 runs (170 atoms): 437 to 946 s each on 4 vCPUs (AMD EPYC).", "r²SCAN+rVV10 relaxation of the stack in our DFT code, 16 runs (170 atoms): 100 to 447 s each on 16 vCPUs (AMD EPYC, Intel Xeon)."]}